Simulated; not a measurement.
{"formula": "SrSbAsO6", "space_group": "P312", "property": "refractive index and optical absorption", "method": {"name": "r²SCAN by independent particles, moved to HSE06's gap, without excitons, local fields, phonons or spin–orbit coupling", "program": "dft", "known_error": "In our tests on 54 crystals with direct gaps over 1.2 eV, it missed the refractive index measured below the gap by 3% on average, while Abbe numbers were about a quarter too high, and absorption near the edge was often only half the measured."}, "notes": ["If p, d or f levels of Sb form a band edge, spin–orbit coupling mixes them, which can brighten a weak or forbidden transition, though not one that parity forbids, and can shrink the spread between polarisations.", "The remaining notes are on the crystal's structure and ground state.", "The gap in r²SCAN is typically 20 to 30% too narrow, by our tests."], "values": {"refractive_index_at_long_wavelengths": 1.79, "electronic_permittivity": 3.21, "refractive_index_at_589_nm": 1.81, "refractive_index_at_589_nm_by_polarisation": {"across c": 1.83, "along c": 1.78}, "birefringence_at_long_wavelengths": 0.051, "birefringence_at_589_nm": 0.055, "abbe_number": 49, "onset_of_direct_absorption_at_1_per_μm_eV": 5.5, "onset_above_band_gap_eV": 0.45, "onset_of_direct_absorption_at_10_per_μm_eV": 5.97, "direct_absorption_at_589_nm_per_μm": 0, "efficiency_of_an_ideal_solar_cell_0.5_μm_thick_by_direct_absorption_percent": 0.0}, "structure": {"cell": {"a": 5.088, "c": 5.422}, "sites": [["Sr", "1a", 0, 0, 0], ["Sb", "1d", "1/3", "2/3", 0.5], ["As", "1f", "2/3", "1/3", 0.5], ["O", "6l", 0.3896, 0.0204, 0.3031]], "relaxed_in": "r²SCAN", "starting_structure": "a calculated one from the Alexandria database"}, "ground_state": {"method": "r²SCAN", "program": "dft", "energy_above_hull_meV_per_atom": 17, "magnetic_order": "none"}, "notes_on_the_results": {"notes": ["Every transition is moved up by 1.11 eV, which makes the least direct gap 5.20 eV, as in HSE06. The band gap in HSE06 is 5.05 eV, and without phonons nothing is absorbed between the two.", "The transition across r²SCAN's least direct gap, at Γ, is weak: its Kane energy 2|p|²/m is 0.32 eV, as a mean over polarisations (0.48 across c and 0.00 along c). That is summed over the 2 transitions within about 0.03 eV of the lowest. The first transition at that point whose mean Kane energy is 1 eV or more lies 0.36 eV higher.", "Direct absorption that is under 1 per μm, but can still matter in a thick piece, begins at the least direct gap of 5.20 eV.", "Some polarisation reaches 1 per μm at 5.42 eV, and at 5.55 eV all of them do, a spread of 0.13 eV. By axis, it is first reached at 5.42 eV across c and 5.55 eV along c.", "Up to 12 eV, the mean ε₂, smoothed, has peaks of 2.2 at 7.4 eV and 5.0 at 11.2 eV.", "The onsets share the error of HSE06's gap. In our tests on crystals other than halides to which it gave 4 to 6 eV, HSE06 missed 14 measured band gaps by 0.4 eV on average, nearly always too narrow, and 28 edges of absorption by as much, either way."]}, "run_times": {"this_property": ["HSE06 single point with band energies (9 atoms, 4×4×4 k-mesh, bands at 2 k-points): 20 s on 16 vCPUs (AMD EPYC).", "r²SCAN single point with independent-particle optics, 2 runs (9 atoms, 150 k-points): 14 s (1 k-point for the optics, 21 empty bands) and 9.7 min (32 empty bands) on 4 vCPUs (AMD EPYC).", "Together these used 45 vCPU-minutes."]}}